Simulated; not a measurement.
{"formula": "Ba2Au4In3Ge", "space_group": "P-4m2", "property": "plasma frequency and Fermi velocity", "method": {"name": "r²SCAN", "program": "The DFT code and BoltzTraP2 26.3.1", "known_error": "In our tests on 28 metals, its plasma frequencies missed the measured ones by 13% in the median and were mostly too high, most of all in the magnets Fe and FeSn, at 1.7 and 2.6 times the measured."}, "notes": ["BoltzTraP2 interpolated the bands from 216 irreducible k-points. The sums over the Fermi surface are at 300 K, without spin–orbit coupling. The plasma frequency is Drude's, unscreened. All electrons are taken to have one mean free path λ, which isn't calculated. Correlations that make electrons heavier are left out."], "structure": {"cell": {"a": 4.87, "c": 10.801}, "sites": [["Ba", "2g", 0, 0.5, 0.2525], ["Au", "1a", 0, 0, 0], ["Au", "1b", 0.5, 0.5, 0], ["Au", "2g", 0, 0.5, 0.6204], ["In", "1c", 0.5, 0.5, 0.5], ["In", "2g", 0, 0.5, 0.8769], ["Ge", "1d", 0, 0, 0.5]], "relaxed_in": "r²SCAN", "starting_structure": "a calculated one from the Alexandria database"}, "values": {"plasma_frequency_eV": 4.08, "rms_fermi_velocity_1e5_m_per_s": 5.5, "resistivity_times_mean_free_path_1e-16_ohm_m2": 17.5, "lowest_plasma_frequency_eV": 2.41, "highest_plasma_frequency_eV": 4.69, "resistivity_times_mean_free_path_along_best_axis_1e-16_ohm_m2": 13.0, "resistivity_times_mean_free_path_along_worst_axis_1e-16_ohm_m2": 57.7}, "ground_state": {"method": "r²SCAN", "program": "dft", "energy_above_hull_meV_per_atom": 43, "magnetic_order": "none"}, "notes_on_the_results": {"notes": ["The plasma frequency is 4.69 eV in the ab plane and 2.41 along c, with a root mean square of 4.08. On their own k-mesh, these sums have 0.54 states per eV and atom at the Fermi level.", "The resistivity times λ is 13.0 × 10⁻¹⁶ Ω m² in the ab plane and 57.7 along c, with a harmonic mean of 17.5."]}, "run_times": {"this_property": ["r²SCAN single point with band energies (10 atoms, 192 k-points, bands at 40 k-points): 29 s on 4 vCPUs (AMD EPYC).", "r²SCAN single point with band energies, 4 runs (10 atoms, 192 k-points): from 17 s (bands at 92 k-points) to 58 s (bands at 320 k-points) on 16 vCPUs (AMD EPYC), summing to 2.4 min.", "BoltzTraP2, band interpolation and Boltzmann transport, 3 runs (10 atoms, 6 bands): from 5 s (92 irreducible k-points) to 7 s (216 irreducible k-points) on 4 vCPUs (AMD EPYC), summing to 19 s.", "Together these used 42 vCPU-minutes."]}}